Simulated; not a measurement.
{"formula": "RbPbFeBr5", "space_group": "C2/c", "property": "effective masses", "method": {"name": "r²SCAN+U+rVV10 without spin–orbit coupling or phonons, as the bare bands' conductivity masses, averaged over each edge's carriers at 300 K", "program": "The DFT code and BoltzTraP2 26.3.1"}, "notes": ["A carrier's mass is the harmonic mean over directions.", "The distance to the next band is the least at one k-point, among the states within 0.1 eV of the edge.", "Spin–orbit coupling on its heavy atoms can change the masses markedly.", "The moments are held in their order, which a real crystal may have lost at 300 K. Another order, even of nearly the same energy, can halve or double a heavy mass.", "These masses can depend strongly on the U, and with the same U two codes differed by a quarter in one of our tests. Real carriers in such a crystal may hop as small polarons, which are left out.", "Coordinates of k are in the reciprocal axes of the conventional cell.", "The remaining notes are on the crystal's structure and ground state.", "In our tests on five chlorides and bromides, the gap in r²SCAN with a U was up to 1.5 eV too narrow.", "With spin–orbit coupling a gap in r²SCAN+U+rVV10 is usually too narrow, so it needn't be nearer the real one than the gap without.", "r²SCAN+U+rVV10 can choose the wrong magnetic order, or give one to a crystal that really has none."], "caution": "Some of these results are doubtful; see the notes after them.", "values": {"electron_mass_mₑ": 11, "electron_masses_by_direction_mₑ": {"at 4° from a": 8.5, "along b": 9.1, "at 4° from the normal to the ab plane": 23}, "electron_density_of_states_mass_mₑ": 5.5, "effective_density_of_conduction_states_at_300_K_per_cm3": 3.3e+20, "conduction_bottom_at": "Γ", "distance_to_the_next_conduction_band_of_its_spin_eV": 0.19, "hole_mass_mₑ": 4.5, "hole_masses_by_direction_mₑ": {"along b": 3.5, "at 8° from [10−1]": 4.8, "at 14° from [101]": 5.7}, "hole_density_of_states_mass_mₑ": 5.9, "effective_density_of_valence_states_at_300_K_per_cm3": 3.6e+20, "valence_top_at": "near k = (0.21, 1, 0.13)", "distance_to_the_next_valence_band_of_its_spin_eV": 0.05}, "structure": {"cell": {"a": 9.449, "b": 12.89, "c": 10.316, "beta": 113.09}, "sites": [["Rb", "4e", 0, 0.3598, 0.25], ["Pb", "4a", 0, 0, 0], ["Fe", "4e", 0, 0.6842, 0.25], ["Br", "4e", 0, 0.1033, 0.25], ["Br", "8f", 0.1265, 0.2118, 0.6264], ["Br", "8f", 0.1719, 0.4252, 0.948]], "relaxed_in": "r²SCAN+U+rVV10 (U = 2.5 eV on Fe)", "starting_structure": "a calculated one from the Alexandria database"}, "ground_state": {"method": "r²SCAN+U+rVV10", "program": "dft", "energy_above_hull_meV_per_atom": 74, "magnetic_order": "antiferromagnetic"}, "notes_on_the_results": {"on_the_method": {"known_error": "We have no test on magnets or on bands as narrow as its electrons' and holes', whose masses depend strongly on the functional and the U, and whose real carriers often hop as small polarons."}}, "run_times": {"this_property": ["r²SCAN+U+rVV10 single point with band energies, 6 runs (16 atoms, 84 k-points, spin-polarised): from 49 s (bands at 33 k-points) to 5.7 min (bands at 320 k-points) on 16 vCPUs (Intel Xeon), summing to 16 min.", "BoltzTraP2, band interpolation and Boltzmann transport (16 atoms, 10 bands, 330 irreducible k-points): 3 s on 4 vCPUs (AMD EPYC).", "Together these used 4.3 vCPU-hours."]}}